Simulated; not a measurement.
{"formula": "Sc4Mg3Hf", "space_group": "P4/mmm", "property": "surface energy and work function", "of": {"face": "(1 0 4)", "termination": "Sc4Mg3Hf, with Sc4Mg3Hf at 2.62 Å beneath it as cut"}, "method": {"name": "r²SCAN on a slab", "program": "dft", "known_error": "In our r²SCAN tests, work functions were 0.2 eV too low on average and up to 0.7 (37 faces of 16 crystals), and five elements' mean surface energies within 21% of measurement; compounds' are untested."}, "notes": ["The surface stress is rough: in our test on one face of a metal, it went from 0.8 to 1.9 N/m with the mesh and the thickness.", "The slab is bare and stoichiometric. A learned potential (PET-OMat) chose its cut and starting positions, from which r²SCAN relaxed it. A reconstruction may have been missed, and no other thickness was tried.", "The values leave out spin–orbit coupling."], "values": {"surface_energy_J_per_m2": 1.27, "work_function_eV": 3.89, "tensile_surface_stress_averaged_over_directions_N_per_m": 0.6, "outer_atoms_move_out_from_slab_middle_A": {"Sc": {"least": -0.11, "greatest": 0.17}, "Mg": {"least": -0.06, "greatest": 0.15}, "Hf": -0.39}}, "structure": {"cell": {"a": 3.251, "c": 17.72}, "sites": [["Sc", "2g", 0, 0, 0.1251], ["Sc", "2g", 0, 0, 0.3784], ["Mg", "1c", 0.5, 0.5, 0], ["Mg", "2h", 0.5, 0.5, 0.2493], ["Hf", "1d", 0.5, 0.5, 0.5]], "relaxed_in": "r²SCAN", "starting_structure": "a calculated one from the Alexandria database", "slab": {"atoms": 32, "thickness_A": 10.5, "surface_cell": {"a": 3.25, "b": 21.98, "gamma": 90.0}}}, "ground_state": {"method": "r²SCAN", "program": "dft", "energy_above_hull_meV_per_atom": 17, "magnetic_order": "none"}, "notes_on_the_results": {"notes": ["The cut breaks 16.8 Sc–Mg (3.18 to 3.24 Å), 5.6 Sc–Hf (3.15 Å), 5.6 Sc–Sc (3.25 Å), 4.2 Mg–Mg (3.25 Å) and 1.4 Hf–Hf (3.25 Å) bonds per nm², for the two new faces together."]}, "run_times": {"this_property": ["The learned potential PET-OMat, first guess at the structure, which DFT may not use (8 atoms): 10 s on 4 vCPUs (AMD EPYC).", "The learned potential PET-OMat, screening and relaxations of candidate slabs, 3 runs (at most 112 atoms): from 39 s (1 face) to 4.8 min (15 faces) on 16 vCPUs, summing to 6.3 min.", "r²SCAN relaxation in a fixed cell, 5 runs (cell with vacuum): from 17 s (8 atoms, 144 k-points, 3 steps) to 2.6 min (32 atoms, 36 k-points, 4 steps) on 16 vCPUs, summing to 7.7 min.", "r²SCAN single point, 2 runs (8 atoms): 38 s (1,156 k-points) and 41 s (289 k-points, cell with vacuum) on 4 vCPUs (Intel Xeon).", "r²SCAN single point, 6 runs: from 25 s (8 atoms, 1,360 k-points) to 2.2 min (32 atoms, 68 k-points, cell with vacuum) on 16 vCPUs (Intel Xeon), summing to 9.2 min.", "Together these used 6.3 vCPU-hours.", "These runs were for 5 cuts of its faces together."]}}